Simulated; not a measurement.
{"series": "Ions by the loss of Me from HfCpₙMe, in the gas", "what_changes": "the number of Cp ligands, n", "about": "These values are gathered from the members' own records, and the series may have further members that aren't given here. A pair of members is compared in the methods that have both. The methods disagree on it if two put it in opposite orders, each by more than any stated margin, and it's otherwise too close to tell if one is within that margin. Signs are counted likewise. A percentage is null where the mean size is within the margin. Agreement between methods doesn't show that they're right.", "quantities": [{"quantity": "the threshold at 0 K of dissociative attachment, with the electron on what is lost, in eV", "methods_and_checks": ["A threshold is the least energy that an electron has to bring for the parts at rest, with no barrier or resonance calculated, and a negative one means that the step gives out energy. Single points in PySCF, in a triple-zeta basis with diffuse functions (quadruple zeta for CCSD(T)), on ωB97X-D3(BJ) structures, with a shared spin–orbit shift and, unless the value is vertical, zero-point energy. A member may never have been made. Each ion has the lowest form that any start reached. Other isomers weren't searched for, and may lie lower. Thresholds of attachment aren't checked against measurements."], "members": [{"member": "e⁻ + HfMe → Hf + CH3⁻", "note": "One determinant may give only part of the spin–orbit lowering of the free Hf, so thresholds that produce it may be too high.", "ωB97M-V": 2.92, "PBE0-D3(BJ)": 3.03, "r²SCAN-D4": 3.02, "B2GP-PLYP-D3(BJ)": 2.98, "CCSD(T)": 2.91}, {"member": "e⁻ + HfCpMe → HfCp + CH3⁻", "note": "In ωB97M-V, HfCpMe is a mixture of spins (⟨S²⟩ is 0.41, against 0.00 for a pure singlet), and no energy is corrected for that. In the reference determinant of CCSD(T), HfCp is a mixture of spins (⟨S²⟩ is 0.97, against 0.75 for a pure doublet), which makes CCSD(T) and B2GP-PLYP-D3(BJ) less sure.", "ωB97M-V": 3.08, "PBE0-D3(BJ)": 3.14, "r²SCAN-D4": 3.13, "B2GP-PLYP-D3(BJ)": 3.13, "CCSD(T)": 2.89}, {"member": "e⁻ + HfCp2Me → HfCp2 + CH3⁻", "note": "The singlet of HfCp2 lies too close to its triplet to be sure of its spin.", "ωB97M-V": 3.25, "PBE0-D3(BJ)": 3.17, "r²SCAN-D4": 3.12, "B2GP-PLYP-D3(BJ)": 3.26}], "agreement": {"margin": 0.05, "all methods": {"on_each_member's_sign": {"agree": 3, "disagree": 0}, "on_each_pair's_order": {"agree": 1, "disagree": 0, "too_close_to_tell": 2}}, "PBE0-D3(BJ) against ωB97M-V": {"on_each_member's_sign": {"agree": 3, "disagree": 0}, "on_each_pair's_order": {"agree": 2, "disagree": 0, "too_close_to_tell": 1}, "mean_difference": 0.03, "mean_absolute_difference_as_percent_of_the_mean_size": 2.7, "mean_absolute_difference_in_changes_between_members_as_percent_of_their_mean_size": 57.6}, "r²SCAN-D4 against ωB97M-V": {"on_each_member's_sign": {"agree": 3, "disagree": 0}, "on_each_pair's_order": {"agree": 2, "disagree": 0, "too_close_to_tell": 1}, "mean_difference": 0.00667, "mean_absolute_difference_as_percent_of_the_mean_size": 3.0, "mean_absolute_difference_in_changes_between_members_as_percent_of_their_mean_size": 69.7}, "B2GP-PLYP-D3(BJ) against ωB97M-V": {"on_each_member's_sign": {"agree": 3, "disagree": 0}, "on_each_pair's_order": {"agree": 3, "disagree": 0}, "mean_difference": 0.04, "mean_absolute_difference_as_percent_of_the_mean_size": 1.3, "mean_absolute_difference_in_changes_between_members_as_percent_of_their_mean_size": 15.2}, "CCSD(T) against ωB97M-V": {"on_each_member's_sign": {"agree": 2, "disagree": 0}, "on_each_pair's_order": {"agree": 0, "disagree": 0, "too_close_to_tell": 1}, "mean_difference": -0.1, "mean_absolute_difference_as_percent_of_the_mean_size": 3.3, "mean_absolute_difference_in_changes_between_members_as_percent_of_their_mean_size": 112.5}}}, {"quantity": "the threshold at 0 K of dissociative ionisation, in eV", "methods_and_checks": ["A threshold is the least energy that an electron has to bring for the parts at rest, with no barrier or resonance calculated, and a negative one means that the step gives out energy. Single points in PySCF, in a triple-zeta basis with diffuse functions (quadruple zeta for CCSD(T)), on ωB97X-D3(BJ) structures, with a shared spin–orbit shift and, unless the value is vertical, zero-point energy. A member may never have been made. Each ion has the lowest form that any start reached. Other isomers weren't searched for, and may lie lower. The check that follows covers only the members that are marked as within it. On 16 measured thresholds of dissociative ionisation (of halomethanes, three hydrides and three carbonyls), ωB97M-V is off by a mean of 0.25 eV (2.1%), which passes the limit of 3% that was set beforehand, as do its trends."], "members": [{"member": "e⁻ + HfMe → Hf⁺ + CH3 + 2 e⁻", "note": "In ωB97M-V, Hf⁺ is a mixture of spins (⟨S²⟩ is 0.91, against 0.75 for a pure doublet), and no energy is corrected for that. One determinant may give only part of the spin–orbit lowering of the free Hf⁺, so thresholds that produce it may be too high.", "ωB97M-V": 9.43, "PBE0-D3(BJ)": 9.53, "r²SCAN-D4": 9.44, "B2GP-PLYP-D3(BJ)": 9.43, "CCSD(T)": 9.4}, {"member": "e⁻ + HfCpMe → HfCp⁺ + CH3 + 2 e⁻", "note": "The methods disagree on the spin of HfCp⁺: the triplet is lower in PBE0-D3(BJ) and r²SCAN-D4, by up to 0.08 eV. The relaxed HfCp⁺ is taken as the singlet in every method. In ωB97M-V, HfCpMe is a mixture of spins (⟨S²⟩ is 0.41, against 0.00 for a pure singlet), and no energy is corrected for that. Its own record has more doubts.", "ωB97M-V": 9.11, "PBE0-D3(BJ)": 8.97, "r²SCAN-D4": 8.9, "B2GP-PLYP-D3(BJ)": 9.02, "CCSD(T)": 9.11}, {"member": "e⁻ + HfCp2Me → HfCp2⁺ + CH3 + 2 e⁻", "ωB97M-V": 8.53, "PBE0-D3(BJ)": 8.41, "r²SCAN-D4": 8.39, "B2GP-PLYP-D3(BJ)": 8.5}], "agreement": {"margin": 0.05, "all methods": {"on_each_member's_sign": {"agree": 3, "disagree": 0}, "on_each_pair's_order": {"agree": 3, "disagree": 0}}, "PBE0-D3(BJ) against ωB97M-V": {"on_each_member's_sign": {"agree": 3, "disagree": 0}, "on_each_pair's_order": {"agree": 3, "disagree": 0}, "mean_difference": -0.0533, "mean_absolute_difference_as_percent_of_the_mean_size": 1.3, "mean_absolute_difference_in_changes_between_members_as_percent_of_their_mean_size": 26.7}, "r²SCAN-D4 against ωB97M-V": {"on_each_member's_sign": {"agree": 3, "disagree": 0}, "on_each_pair's_order": {"agree": 3, "disagree": 0}, "mean_difference": -0.113, "mean_absolute_difference_as_percent_of_the_mean_size": 1.3, "mean_absolute_difference_in_changes_between_members_as_percent_of_their_mean_size": 24.4}, "B2GP-PLYP-D3(BJ) against ωB97M-V": {"on_each_member's_sign": {"agree": 3, "disagree": 0}, "on_each_pair's_order": {"agree": 3, "disagree": 0}, "mean_difference": -0.04, "mean_absolute_difference_as_percent_of_the_mean_size": 0.4, "mean_absolute_difference_in_changes_between_members_as_percent_of_their_mean_size": 10.0}, "CCSD(T) against ωB97M-V": {"on_each_member's_sign": {"agree": 2, "disagree": 0}, "on_each_pair's_order": {"agree": 1, "disagree": 0}, "mean_difference": -0.015, "mean_absolute_difference_as_percent_of_the_mean_size": 0.2, "mean_absolute_difference_in_changes_between_members_as_percent_of_their_mean_size": 9.4}}}, {"quantity": "the threshold at 0 K of dissociative attachment, with the electron on what remains, in eV", "methods_and_checks": ["A threshold is the least energy that an electron has to bring for the parts at rest, with no barrier or resonance calculated, and a negative one means that the step gives out energy. Single points in PySCF, in a triple-zeta basis with diffuse functions (quadruple zeta for CCSD(T)), on ωB97X-D3(BJ) structures, with a shared spin–orbit shift and, unless the value is vertical, zero-point energy. A member may never have been made. Each ion has the lowest form that any start reached. Other isomers weren't searched for, and may lie lower. Thresholds of attachment aren't checked against measurements."], "members": [{"member": "e⁻ + HfCpMe → HfCp⁻ + CH3", "note": "ωB97M-V is 0.35 eV from CCSD(T) for this value, so the main value is unsure. In ωB97M-V, HfCpMe is a mixture of spins (⟨S²⟩ is 0.41, against 0.00 for a pure singlet), and no energy is corrected for that. Its own record has more doubts.", "ωB97M-V": 2.91, "PBE0-D3(BJ)": 2.58, "r²SCAN-D4": 2.46, "B2GP-PLYP-D3(BJ)": 2.79, "CCSD(T)": 2.55}, {"member": "e⁻ + HfCp2Me → HfCp2⁻ + CH3", "ωB97M-V": 3.21, "PBE0-D3(BJ)": 2.8, "r²SCAN-D4": 2.62, "B2GP-PLYP-D3(BJ)": 3.02}], "agreement": {"margin": 0.05, "all methods": {"on_each_member's_sign": {"agree": 2, "disagree": 0}, "on_each_pair's_order": {"agree": 1, "disagree": 0}}, "PBE0-D3(BJ) against ωB97M-V": {"on_each_member's_sign": {"agree": 2, "disagree": 0}, "on_each_pair's_order": {"agree": 1, "disagree": 0}, "mean_difference": -0.37, "mean_absolute_difference_as_percent_of_the_mean_size": 12.1, "mean_absolute_difference_in_changes_between_members_as_percent_of_their_mean_size": 26.7}, "r²SCAN-D4 against ωB97M-V": {"on_each_member's_sign": {"agree": 2, "disagree": 0}, "on_each_pair's_order": {"agree": 1, "disagree": 0}, "mean_difference": -0.52, "mean_absolute_difference_as_percent_of_the_mean_size": 17.0, "mean_absolute_difference_in_changes_between_members_as_percent_of_their_mean_size": 46.7}, "B2GP-PLYP-D3(BJ) against ωB97M-V": {"on_each_member's_sign": {"agree": 2, "disagree": 0}, "on_each_pair's_order": {"agree": 1, "disagree": 0}, "mean_difference": -0.155, "mean_absolute_difference_as_percent_of_the_mean_size": 5.1, "mean_absolute_difference_in_changes_between_members_as_percent_of_their_mean_size": 23.3}}}]}